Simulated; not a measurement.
{"fragment": "RhF6", "formula": "RhF6", "covered_by": "CH3CH(CH2)CH3*, 3 in the cell, or 3.0 a nm²", "abbreviations": {"CH3CH(CH2)CH3": "isobutyl, C4H9"}, "face": "RhAl(110)", "about": "Part of a network of reactions for the thermal atomic layer deposition of RhAl on itself. The slab was cut from the crystal at rev-vdW-DF2's lattice (a = 2.990 Å), and is 6.4 Å thick, with its lowest 50% of atoms held and Al and Rh outermost. In rev-vdW-DF2 it had the lowest surface energy of 8 endings of 5 low-index faces that aren't polar, each in its smallest cell, at chemical potentials midway between those of the film's equilibria with its two neighbouring solids. In rev-vdW-DF2's tests of this slab with Cl, CO and an adatom, a finer k-mesh than the energies' moved an energy of adsorption by up to 0.04 eV (2.3%), a wider cell (where the site was the same) by 0.009 eV (0.5%), and more held layers by 0.06 eV (3.7%), where the percentages are of those energies' mean size.", "method": "Plane-wave PAW DFT in our DFT code. rev-vdW-DF2 made the structures and vibrations, from starts that learned potentials proposed, and r²SCAN+rVV10, optB88-vdW and RPBE are single points on those structures. optB88-vdW is close kin to rev-vdW-DF2, so their agreement shows little. RPBE has no dispersion, so it binds large fragments too weakly, to the slab and to each other. A star marks what is adsorbed. Energies are electronic, with no zero-point energy unless they say so. PET-MAD ran with D3 dispersion. The slab is Al32Rh32, with its lowest 32 atoms held, in a cell of 1.01 nm² by 25 Å, with a dipole correction. Its k-mesh is 2×2 shifted for structures and 3×3 for energies, which are extrapolated from a Gaussian smearing of 0.2 eV. Each energy had a search for lower electronic states. rev-vdW-DF2's also tested for a magnet, and the other methods have spin only where it found one. In a bond or a structure the slab's atoms are marked (s) and the layer's (l), and z is from the slab's highest atom under the layer alone. Atoms count as bonded within 1.22 times the sum of their covalent radii plus 0.1 Å, and hollows of different stacking aren't told apart. Wavenumbers are with the slab held still, so by the reduced mass the stretch of a bond to one of its atoms is too low, by up to about half where that atom is much the lighter. The layer is held still too, so the stretch of a heavy atom's bond to one of its light atoms can be several times too low. The layer's copies are spectators, and whatever the equation names is added to them. Every structure has that same count, which stay whole on the slab but are arranged anew, and its energy is taken against the layer alone, as its own search arranged it, which needn't be the lowest way. What is added can squeeze the spectators into the rest of a small cell, which can cost more than on a wide face at this coverage. Only a metal atom that is added, bare or in a complex, may bond to spectators, and not if one of its ligands is their like. Any other bond to one counts as another species, and so as another step. Whether such a layer would form, or last at a process's temperature, isn't tested here.", "the_layer_alone_in_rev-vdW-DF2": {"copies_by_their_bonds": {"C to 1 Rh": 3}}, "known_errors": ["Against 9 binding energies of H, O and small molecules on Ru, Rh and Ir, derived from measurements, the mean absolute error was 0.33 eV (29% of the mean size) in rev-vdW-DF2, 0.49 (43%) in r²SCAN+rVV10, 0.33 (29%) in optB88-vdW and 0.29 (25%) in RPBE. In rev-vdW-DF2, all of them were too strong. RPBE's error is mostly that of NH₃ and two alkanes, which it binds too weakly or not at all. In rev-vdW-DF2, 7 differences between them of over 0.2 eV (0.61 on average) were 25% off, and 100% had the right sign. So rev-vdW-DF2 missed our pass mark (0.2 eV and 25%, with differences under 50% off and 85% right in sign). Trends between faces are barely tested. No measured case had a halogen, a precursor or a large ligand, or was on Mo or a compound.", "In all 26 whole reactions that were checked against tabulated enthalpies (of metal halides, carbonyls and RuO₄), all four methods put the way from the gaseous precursor to the film too far uphill, by a mean 1.6 to 1.9 eV a molecule (47% to 57% of the mean size). Their spread doesn't show this error, and how it's shared among the steps is unknown.", "That check is of clean faces. Among spectators only two values were checked, water's binding among O on Ru and CO's barrier to burning among O on Rh (with 0.44 of a layer, against the measured 0.5), and the mean absolute error was 0.18 eV (20% of the mean size) in rev-vdW-DF2, 0.33 (37%) in r²SCAN+rVV10, 0.18 (21%) in optB88-vdW and 0.27 (30%) in RPBE. These are too few for a pass.", "A lower arrangement may exist. A fragment that is no step's reactant has seldom had such a start.", "Of 161 random states and tops on covered faces, a search twice as long from another seed found one lower by over 0.1 eV for 29 (18%), by 1.12 eV at most, and only a higher one for 25. It found one for 1 of the 2 that had none.", "In 14 random cases with no spin in the narrower cells, VASP's r²SCAN+rVV10 gave the saddles' heights over their two ends within 0.008 eV of this program's on average (1.0% of their mean size), and 0.04 eV at worst."], "search": "The learned potential PET-MAD relaxed 56 starts, and then 48 changes to the lowest. The starts brought the free molecule down onto the layer or into a hole in it, or took its poses from the clean face, so a lower form may lie behind a barrier. One more had DFT's state on the clean face, held while the spectators settled. Some were set aside, as it broke up (22 starts). Another learned potential relaxed the lowest again. DFT relaxed 5 of the proposed structures.", "reaction": "RhF6(g) → RhF6*", "its_energy_eV": {"covered": {"rev-vdW-DF2": -7.24, "r²SCAN+rVV10": -7.98, "optB88-vdW": -7.72, "RPBE": -5.25, "range": "2.73 eV, 39% of their mean size (0.74 eV without RPBE)", "signs": "agree"}}, "in_rev-vdW-DF2": {"bonded": "Rh to 1 Rh; F to 1 Al (×3)", "bonds_to_the_slab_Å": {"Rh1–Rh(s)": [3.0], "F2–Al(s)": [1.78], "F4–Al(s)": [1.75], "F7–Al(s)": [1.77]}, "own_bonds_Å": {"Rh1–F2": 2.11, "Rh1–F3": 1.88, "Rh1–F4": 2.27, "Rh1–F5": 1.88, "Rh1–F6": 1.91, "Rh1–F7": 2.26}, "bader_charge_e": -2.56, "bader_charges_e": {"Rh1": 1.53, "F2": -0.81, "F3": -0.52, "F4": -0.83, "F5": -0.53, "F6": -0.58, "F7": -0.83}, "work_function_eV": {"the_layer_alone": 4.27, "with_it": 5.8}, "to_the_nearest_spectators_Å": ["F5–H(l) 2.16", "F6–H(l) 2.27", "F7–C(l) 3.08"], "structure_Å": "Rh1 0.00 0.00 2.71; F2 -1.94 -0.19 1.91; F3 -0.38 -1.55 3.72; F4 1.14 -1.73 1.77; F5 -0.86 1.14 3.94; F6 1.75 0.29 3.40; F7 0.02 2.07 1.81; Rh(s) 0.53 0.14 -0.25; Al(s) -2.13 0.14 0.17; Al(s) 1.39 -2.33 0.14; Al(s) -0.35 2.61 0.17; H(l) -2.22 2.70 3.34; H(l) 3.39 -1.26 3.18; C(l) 2.65 3.20 2.93"}, "notes": ["So that value says nothing of the layer's effect, and isn't given."], "doubts": ["Some of these results are doubtful; see the notes after them."], "notes_on_the_results": {"doubts": ["RhF6* has a pose 0.51 eV lower in rev-vdW-DF2 that counts as broken, though its Rh–F distance is only 2.47 Å, so its energy depends on where a bond is taken to end.", "In rev-vdW-DF2 1 of 5 starts of RhF6* didn't stay as they were. The lowest of those became RhF5* + F*, 0.51 eV below the given state, which may be short-lived.", "On PET-MAD 22 of 56 starts of RhF6* broke up, so it may split where it reaches the slab, as most of those starts put it in a ready hole in the layer. Its state is only the lowest that stayed whole."]}, "run_times": ["a search for a fragment's layers with the learned potential PET-MAD (168 atoms): 3,981 s on 16 vCPUs (AMD EPYC).", "anneals by molecular dynamics, and relaxations with a learned potential, and not DFT (103 atoms): 115 s on one shared H100.", "relaxations with a learned potential, and not DFT, 2 runs (103 to 110 atoms): 2 s each on one shared H100.", "rev-vdW-DF2 relaxation of a slab in our DFT code, 10 runs (103 to 110 atoms): 120 to 400 s each on 16 vCPUs (AMD EPYC, Intel Xeon).", "rev-vdW-DF2 single point on a slab in our DFT code, with a search for lower electronic states, 3 runs (103 to 110 atoms): 24 to 285 s each on 16 vCPUs (AMD EPYC).", "a search for a fragment's poses with the learned potential PET-MAD (71 atoms): 1,091 s on 16 vCPUs (AMD EPYC).", "a search for a fragment's poses among spectators with the learned potential PET-MAD (110 atoms): 515 s on 16 vCPUs (AMD EPYC).", "a search for spectators' places around a held fragment with the learned potential PET-MAD (110 atoms): 163 s on 16 vCPUs (Intel Xeon).", "r²SCAN+rVV10 single point on a slab in our DFT code, with a search for lower electronic states, 2 runs (103 to 110 atoms): 151 to 163 s each on 16 vCPUs (AMD EPYC).", "optB88-vdW single point on a slab in our DFT code, with a search for lower electronic states, 2 runs (103 to 110 atoms): 41 to 52 s each on 16 vCPUs (AMD EPYC).", "RPBE single point on a slab in our DFT code, with a search for lower electronic states, 2 runs (103 to 110 atoms): 44 s each on 16 vCPUs (AMD EPYC, Intel Xeon).", "rev-vdW-DF2 force constants of an adsorbate by finite differences in our DFT code, 2 runs (110 atoms): 236 to 344 s each on 16 vCPUs (AMD EPYC)."]}